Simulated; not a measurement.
{"series": "Scattering at Rh(111), with one point defect in a cell", "what_changes": "the defect", "about": "These values are gathered from the members' own records, and the series may have further members that aren't given here. A pair of members is compared in the methods that have both. The methods disagree on it if two put it in opposite orders, each by more than any stated margin, and it's otherwise too close to tell if one is within that margin. Signs are counted likewise. A percentage is null where the mean size is within the margin. Agreement between methods doesn't show that they're right.", "quantities": [{"quantity": "drift_lost", "methods_and_checks": ["Plane-wave PAW DFT in the DFT code gave the probabilities with which the face reflects each Bloch state at the Fermi level of a half-infinite crystal into each other one. Boltzmann's equation then gave what that costs a current along the face, with the crystal's own band velocities and one mean free path for all states. Nothing is fitted. Structures were relaxed in r²SCAN (with rVV10 under a sheet), in cells about 1 nm wide, but for steps and ordered layers. A learned potential first relaxed any defects and roughness, and annealed or melted any cover that was laid at random, which may have ordered. All methods share those structures. Faces and their endings were chosen by their geometry, and not by their energies. drift_lost is 0 for a face that keeps every electron's velocity along it, and 1 for a diffuse one, and it passes 1 where electrons are turned back. One minus it is the specularity that gives a thick film the same resistivity under Fuchs' boundary condition on this crystal's own Fermi surface. That isn't the one that the free-electron formula would fit, nor the share that keeps its wavevector. The added resistivity times the thickness is for one such face on a film that is much thicker than the mean free path, and doesn't depend on that path. Both are means over the current's directions in the face, unless one is named. A point defect's cross-section is the rise in drift_lost over the flat bare face's, times the area for each defect. The atoms are frozen. Left out are roughness on scales beyond the cell, any conduction by surface states or by a covering layer itself, collisions while an electron lingers at the face, and a thin film's own quantised bands. This method missed its lab check. The main method differed from 14 measured rises in resistivity of thin single-crystal films, of 6 elemental metals, by a factor of 1.8 on average (all too low), with a guessed roughness or cover and the other face diffuse. In the one magnet it was over fourfold too low. It differed from 12 measured effects of covering or roughening a face by a factor of 2.0 on average, and on differences between one metal's covers did hardly better than predicting none. Nearly all of those measurements are from one laboratory. No compound has a firm check. Earlier calculations of scattering at faces missed too. For adsorbates in eight small cells, a cutoff of 570 eV, a thicker slab and a denser self-consistent mesh each moved drift_lost by at most 1.5%, four times the summed k-points by at most 3% (but one bare face's by 7%), and a deeper and finer relaxation by at most 6%. Cells 1.5 times as wide moved it by at most 3% for four rough faces and by +13% for an oxidised one, and raised four lone adsorbates' cross-sections by 0 to 23%. A smearing of 0.2 eV can itself change a face's reflections. Quantum wave packets, in tight-binding models fitted to DFT, were run on wide unrelaxed films 4 to 10 nm thick, with a lifetime of 15 fs. Their rise over the bulk's resistivity was the following multiple of this model's for the same finite film: 1.07 to 1.4 for rough Cu(111) and Cu(100), 1.4 to 1.6 for rough Rh(111), 1.6 to 2.4 for rough Mo(100), 0.8 to 0.9 for flat Cu(111), 1.2 to 1.3 for flat Rh(111), and 1.6 to 1.9 for flat Mo(100). On flat Cu(100) they gave a rise of 2 to 4%, where this model gives under 0.5%."], "members": [{"member": "flat and bare", "r²SCAN": 0.634, "PBEsol": 0.623, "LAK": 0.654}, {"member": "one adsorbed Al in the cell", "note": "It has one in each 100 Å².", "r²SCAN": 0.734, "PBEsol": 0.72, "LAK": 0.761}, {"member": "one adsorbed C in the cell", "note": "It has one in each 100 Å².", "r²SCAN": 0.784, "PBEsol": 0.77, "LAK": 0.811}, {"member": "one adsorbed Cl in the cell", "note": "It has one in each 100 Å².", "r²SCAN": 0.761, "PBEsol": 0.749, "LAK": 0.779}, {"member": "one adsorbed Co in the cell"}, {"member": "one adsorbed F in the cell", "note": "It has one in each 100 Å².", "r²SCAN": 0.756, "PBEsol": 0.743, "LAK": 0.777}, {"member": "one adsorbed H in the cell", "note": "It has one in each 100 Å².", "r²SCAN": 0.654, "PBEsol": 0.642, "LAK": 0.676}, {"member": "one adsorbed N in the cell", "note": "It has one in each 100 Å².", "r²SCAN": 0.79, "PBEsol": 0.777, "LAK": 0.818}, {"member": "one adsorbed O in the cell", "note": "It has one in each 100 Å².", "r²SCAN": 0.783, "PBEsol": 0.774, "LAK": 0.803}, {"member": "one adsorbed Rh in the cell", "note": "It has one in each 100 Å².", "r²SCAN": 0.812, "PBEsol": 0.804, "LAK": 0.834}, {"member": "one adsorbed Ru in the cell", "note": "It has one in each 100 Å².", "r²SCAN": 0.844, "PBEsol": 0.832, "LAK": 0.87}, {"member": "one adsorbed S in the cell", "note": "It has one in each 100 Å².", "r²SCAN": 0.79, "PBEsol": 0.781, "LAK": 0.81}, {"member": "one adsorbed Si in the cell", "note": "It has one in each 100 Å².", "r²SCAN": 0.754, "PBEsol": 0.74, "LAK": 0.781}, {"member": "one adsorbed Ta in the cell", "note": "It has one in each 100 Å².", "r²SCAN": 0.808, "PBEsol": 0.79, "LAK": 0.844}, {"member": "one adsorbed Ti in the cell", "note": "It has one in each 100 Å².", "r²SCAN": 0.778, "PBEsol": 0.76, "LAK": 0.813}, {"member": "one of its outermost Rh atoms missing from the cell", "note": "It has one in each 100 Å².", "r²SCAN": 0.792, "PBEsol": 0.779, "LAK": 0.811}]}]}